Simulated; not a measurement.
{"series": "Pt(acac)2* → Pt(CH3C(O)CHC(CH2)O)(acac)* + H* (acac is acetylacetonate, C5H7O2), on the clean faces of conductors", "what_changes": "the face", "about": "These values are gathered from the members' own records, and the series may have further members that aren't given here. A pair of members is compared in the methods that have both. The methods disagree on it if two put it in opposite orders, each by more than any stated margin, and it's otherwise too close to tell if one is within that margin. Signs are counted likewise. A percentage is null where the mean size is within the margin. Agreement between methods doesn't show that they're right.", "quantities": [{"quantity": "the reaction's energy, in eV", "methods_and_checks": ["Plane-wave PAW DFT. rev-vdW-DF2 made the structures and vibrations, from starts that learned potentials proposed, and r²SCAN+rVV10, optB88-vdW and RPBE are single points on those structures. optB88-vdW is close kin to rev-vdW-DF2, so their agreement shows little, and RPBE has no dispersion, so it binds large fragments too weakly. A star marks what is adsorbed. Each fragment is alone in its cell on a clean face, where a film that grows is crowded and rough. Energies are electronic, with no zero-point energy unless they say so. Against 9 binding energies of H, O and small molecules on Ru, Rh and Ir, derived from measurements, the mean absolute error was 0.33 eV (29% of the mean size) in rev-vdW-DF2, 0.49 (43%) in r²SCAN+rVV10, 0.33 (29%) in optB88-vdW and 0.29 (25%) in RPBE. In rev-vdW-DF2, all of them were too strong. RPBE's error is mostly that of NH₃ and two alkanes, which it binds too weakly or not at all. In rev-vdW-DF2, 7 differences between them of over 0.2 eV (0.61 on average) were 25% off, and 100% had the right sign. So rev-vdW-DF2 missed our pass mark (0.2 eV and 25%, with differences under 50% off and 85% right in sign). Trends between faces are barely tested. No measured case had a halogen, a precursor or a large ligand, or was on Mo or a compound. In all 26 whole reactions that were checked against tabulated enthalpies (of metal halides, carbonyls and RuO₄), all four methods put the way from the gaseous precursor to the film too far uphill, by a mean 1.6 to 1.9 eV a molecule (47% to 57% of the mean size). Their spread doesn't show this error, and how it's shared among the steps is unknown."], "members": [{"member": "Pt(111)", "note": "Pt(acac)2* is taken as it lands from the gas, with no full bond from its Pt to the slab. A form with one may be much lower, and may be the one in which it lands on another face.", "rev-vdW-DF2": -0.35, "r²SCAN+rVV10": -0.57, "optB88-vdW": -0.18, "RPBE": 0.06}, {"member": "PtSi(011)", "rev-vdW-DF2": -2.68, "r²SCAN+rVV10": -3.15, "optB88-vdW": -2.63, "RPBE": -2.43}], "agreement": {"margin": 0.05, "all methods but RPBE": {"on_each_member's_sign": {"agree": 2, "disagree": 0}, "on_each_pair's_order": {"agree": 1, "disagree": 0}}, "all methods": {"on_each_member's_sign": {"agree": 1, "disagree": 1}, "on_each_pair's_order": {"agree": 1, "disagree": 0}}, "r²SCAN+rVV10 against rev-vdW-DF2": {"on_each_member's_sign": {"agree": 2, "disagree": 0}, "on_each_pair's_order": {"agree": 1, "disagree": 0}, "mean_difference": -0.345, "mean_absolute_difference_as_percent_of_the_mean_size": 22.8, "mean_absolute_difference_in_changes_between_members_as_percent_of_their_mean_size": 10.7}, "optB88-vdW against rev-vdW-DF2": {"on_each_member's_sign": {"agree": 2, "disagree": 0}, "on_each_pair's_order": {"agree": 1, "disagree": 0}, "mean_difference": 0.11, "mean_absolute_difference_as_percent_of_the_mean_size": 7.3, "mean_absolute_difference_in_changes_between_members_as_percent_of_their_mean_size": 5.2}, "RPBE against rev-vdW-DF2": {"on_each_member's_sign": {"agree": 1, "disagree": 1}, "on_each_pair's_order": {"agree": 1, "disagree": 0}, "mean_difference": 0.33, "mean_absolute_difference_as_percent_of_the_mean_size": 21.8, "mean_absolute_difference_in_changes_between_members_as_percent_of_their_mean_size": 6.9}}}, {"quantity": "the barrier, as the rise from the reactants to the highest of them, the top and the products, in eV", "methods_and_checks": ["Plane-wave PAW DFT. rev-vdW-DF2 made the structures and vibrations, from starts that learned potentials proposed, and r²SCAN+rVV10, optB88-vdW and RPBE are single points on those structures. optB88-vdW is close kin to rev-vdW-DF2, so their agreement shows little, and RPBE has no dispersion, so it binds large fragments too weakly. A star marks what is adsorbed. Each fragment is alone in its cell on a clean face, where a film that grows is crowded and rough. Energies are electronic, with no zero-point energy unless they say so. Against 15 barriers of small molecules on Ru, Rh, Ir and NiAl, derived from measurements (three are those of functionals that match molecular beams, one of them RPBE), the mean absolute error was 0.41 eV (46% of the mean size) in rev-vdW-DF2, 0.50 (55%) in r²SCAN+rVV10, 0.35 (39%) in optB88-vdW and 0.16 (18%) in RPBE. On average rev-vdW-DF2 put the 7 from the gas 0.56 eV (77%) too low, the 5 splittings on the surface 0.29 eV (31%) too low and the 3 recombinations 0.28 eV (22%) too high. In rev-vdW-DF2, 29 differences between them of over 0.2 eV (0.87 on average) were 58% off, and 86% had the right sign. So rev-vdW-DF2 missed our pass mark (0.2 eV and 25%, with differences under 50% off and 85% right in sign). RPBE met it. Trends between faces are barely tested. No measured case had a halogen, a precursor or a large ligand, or was on Mo or a silicide. In all 26 whole reactions that were checked against tabulated enthalpies (of metal halides, carbonyls and RuO₄), all four methods put the way from the gaseous precursor to the film too far uphill, by a mean 1.6 to 1.9 eV a molecule (47% to 57% of the mean size). Their spread doesn't show this error, and how it's shared among the steps is unknown."], "members": [{"member": "Pt(111)", "note": "Pt(acac)2* is taken as it lands from the gas, with no full bond from its Pt to the slab. A form with one may be much lower, and may be the one in which it lands on another face.", "rev-vdW-DF2": 0.69, "r²SCAN+rVV10": 0.59, "optB88-vdW": 0.86, "RPBE": 1.07}, {"member": "PtSi(011)", "rev-vdW-DF2": 0.94, "r²SCAN+rVV10": 0.92, "optB88-vdW": 1.07, "RPBE": 1.63}], "agreement": {"margin": 0.05, "all methods but RPBE": {"on_each_member's_sign": {"agree": 2, "disagree": 0}, "on_each_pair's_order": {"agree": 1, "disagree": 0}}, "all methods": {"on_each_member's_sign": {"agree": 2, "disagree": 0}, "on_each_pair's_order": {"agree": 1, "disagree": 0}}, "r²SCAN+rVV10 against rev-vdW-DF2": {"on_each_member's_sign": {"agree": 2, "disagree": 0}, "on_each_pair's_order": {"agree": 1, "disagree": 0}, "mean_difference": -0.06, "mean_absolute_difference_as_percent_of_the_mean_size": 7.4, "mean_absolute_difference_in_changes_between_members_as_percent_of_their_mean_size": 32.0}, "optB88-vdW against rev-vdW-DF2": {"on_each_member's_sign": {"agree": 2, "disagree": 0}, "on_each_pair's_order": {"agree": 1, "disagree": 0}, "mean_difference": 0.15, "mean_absolute_difference_as_percent_of_the_mean_size": 18.4, "mean_absolute_difference_in_changes_between_members_as_percent_of_their_mean_size": 16.0}, "RPBE against rev-vdW-DF2": {"on_each_member's_sign": {"agree": 2, "disagree": 0}, "on_each_pair's_order": {"agree": 1, "disagree": 0}, "mean_difference": 0.535, "mean_absolute_difference_as_percent_of_the_mean_size": 65.6, "mean_absolute_difference_in_changes_between_members_as_percent_of_their_mean_size": 124.0}}}]}